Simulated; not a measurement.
{"series": "Capture at the (+3/+2) level of S on an anion's site, in several hosts", "what_changes": "the host", "about": "These values are gathered from the members' own records, and the series may have further members that aren't given here. A pair of members is compared in the methods that have both. The methods disagree on it if two put it in opposite orders, each by more than any stated margin, and it's otherwise too close to tell if one is within that margin. Signs are counted likewise. A percentage is null where the mean size is within the margin. Agreement between methods doesn't show that they're right.", "quantities": [{"quantity": "the level above the valence band, in eV", "methods_and_checks": ["DFT, in supercells of 120 to 224 sites, with the screened hybrid HSE06, r²SCAN with 1/ε∞ of exact exchange (DD-r²SCAN), the middle-range hybrid HISS and plain r²SCAN. Each has its own band edges and its own curves, along the line between the two charges' minima. A small v is a vacancy. HSE06's levels passed their lab check, missing 55 measured ones, mostly in Si, Ge and GaN, by 0.13 eV on average (10% of the gap), while HISS's and r²SCAN's failed it. HSE06's differences within a host missed by 0.14 eV, nearly their own mean size, its only three in oxides were about 0.4 eV too shallow, and no gate oxide or silicon nitride was checked."], "members": [{"member": "S_O in crystalline InGaZnO₄, with Ga and Zn ordered in rows", "note": "It lies on site 1 of O's 4 kinds (2 Ga and 2 Zn at a mean 1.99 Å in the crystal). +3 is never the stable charge. +2 is never the stable charge. Its own record has further notes. It's outside the gap in r²SCAN.", "HSE06": 0.14, "DD-r²SCAN": 0.65, "HISS": 0.52, "r²SCAN": -0.55}, {"member": "S_O in β-Ga₂O₃", "note": "It lies on site 1 of O's 3 kinds (3 Ga at a mean 1.91 Å in the crystal). +3 is never the stable charge. It's outside the gap in r²SCAN.", "HSE06": 0.55, "DD-r²SCAN": 1.21, "HISS": 1.09, "r²SCAN": -0.19}, {"member": "S_O in monoclinic ZrO₂", "note": "It lies on site 2 of O's 2 kinds (3 Zr at a mean 2.09 Å in the crystal). +3 is never the stable charge. Its own record has further notes. In S_O(+3), S has left its site. In S_O(+2), S has left its site.", "HSE06": 1.07, "DD-r²SCAN": 1.41, "HISS": 1.48, "r²SCAN": 0.45}, {"member": "S_O in monoclinic HfO₂", "note": "It lies on site 2 of O's 2 kinds (3 Hf at a mean 2.08 Å in the crystal). +3 is never the stable charge. Its own record has further notes. In S_O(+3), S has left its site. In S_O(+2), S has left its site.", "HSE06": 0.89, "DD-r²SCAN": 1.3, "HISS": 1.31, "r²SCAN": 0.25}], "agreement": {"margin": 0.03, "all methods": {"on_each_member's_sign": {"agree": 2, "disagree": 2}, "on_each_pair's_order": {"agree": 6, "disagree": 0}}, "DD-r²SCAN against HSE06": {"on_each_member's_sign": {"agree": 4, "disagree": 0}, "on_each_pair's_order": {"agree": 6, "disagree": 0}, "mean_difference": 0.48, "mean_absolute_difference_as_percent_of_the_mean_size": 72.5, "mean_absolute_difference_in_changes_between_members_as_percent_of_their_mean_size": 33.9}, "HISS against HSE06": {"on_each_member's_sign": {"agree": 4, "disagree": 0}, "on_each_pair's_order": {"agree": 6, "disagree": 0}, "mean_difference": 0.438, "mean_absolute_difference_as_percent_of_the_mean_size": 66.0, "mean_absolute_difference_in_changes_between_members_as_percent_of_their_mean_size": 15.7}, "r²SCAN against HSE06": {"on_each_member's_sign": {"agree": 2, "disagree": 2}, "on_each_pair's_order": {"agree": 6, "disagree": 0}, "mean_difference": -0.673, "mean_absolute_difference_as_percent_of_the_mean_size": 101.5, "mean_absolute_difference_in_changes_between_members_as_percent_of_their_mean_size": 13.1}}}, {"quantity": "the mean of the two charges' relaxation energies, in eV", "methods_and_checks": ["DFT, in supercells of 120 to 224 sites, with the screened hybrid HSE06, r²SCAN with 1/ε∞ of exact exchange (DD-r²SCAN), the middle-range hybrid HISS and plain r²SCAN. Each has its own band edges and its own curves, along the line between the two charges' minima. A small v is a vacancy. These missed their lab check: 20 in HSE06, mostly in GaN, were too large by 0.17 eV on average (53% of their mean), as an offset and not a factor, though changes within a host were good to 28%."], "members": [{"member": "S_O in crystalline InGaZnO₄, with Ga and Zn ordered in rows", "note": "It lies on site 1 of O's 4 kinds (2 Ga and 2 Zn at a mean 1.99 Å in the crystal). +3 is never the stable charge. +2 is never the stable charge. Its own record has further notes. r²SCAN's rests on an extended curve.", "HSE06": 0.95, "DD-r²SCAN": 1.03, "HISS": 1.07}, {"member": "S_O in β-Ga₂O₃", "note": "It lies on site 1 of O's 3 kinds (3 Ga at a mean 1.91 Å in the crystal). +3 is never the stable charge. r²SCAN's rests on an extended curve.", "HSE06": 1.13, "DD-r²SCAN": 1.23, "HISS": 1.27, "r²SCAN": 0.97}, {"member": "S_O in monoclinic ZrO₂", "note": "It lies on site 2 of O's 2 kinds (3 Zr at a mean 2.09 Å in the crystal). +3 is never the stable charge. Its own record has further notes. In S_O(+3), S has left its site. In S_O(+2), S has left its site.", "HSE06": 1.05, "DD-r²SCAN": 1.09, "HISS": 1.16, "r²SCAN": 0.92}, {"member": "S_O in monoclinic HfO₂", "note": "It lies on site 2 of O's 2 kinds (3 Hf at a mean 2.08 Å in the crystal). +3 is never the stable charge. Its own record has further notes. In S_O(+3), S has left its site. In S_O(+2), S has left its site. r²SCAN's rests on an extended curve.", "HSE06": 1.32, "DD-r²SCAN": 1.42, "HISS": 1.52, "r²SCAN": 1.08}]}, {"quantity": "the classical barrier to capturing an electron, in eV, where the level is in the gap and the curves give one under 2.5", "methods_and_checks": ["DFT, in supercells of 120 to 224 sites, with the screened hybrid HSE06, r²SCAN with 1/ε∞ of exact exchange (DD-r²SCAN), the middle-range hybrid HISS and plain r²SCAN. Each has its own band edges and its own curves, along the line between the two charges' minima. A small v is a vacancy. These missed their lab check: half of 16 in HSE06 were 0.12 to 2.3 eV where the measured activation energy is under 0.09, so a high one doesn't show that the real capture is slow."], "members": [{"member": "S_O in crystalline InGaZnO₄, with Ga and Zn ordered in rows", "note": "It lies on site 1 of O's 4 kinds (2 Ga and 2 Zn at a mean 1.99 Å in the crystal). +3 is never the stable charge. +2 is never the stable charge. Its own record has further notes."}, {"member": "S_O in β-Ga₂O₃", "note": "It lies on site 1 of O's 3 kinds (3 Ga at a mean 1.91 Å in the crystal). +3 is never the stable charge."}, {"member": "S_O in monoclinic ZrO₂", "note": "It lies on site 2 of O's 2 kinds (3 Zr at a mean 2.09 Å in the crystal). +3 is never the stable charge. Its own record has further notes. In S_O(+3), S has left its site. In S_O(+2), S has left its site."}, {"member": "S_O in monoclinic HfO₂", "note": "It lies on site 2 of O's 2 kinds (3 Hf at a mean 2.08 Å in the crystal). +3 is never the stable charge. Its own record has further notes. In S_O(+3), S has left its site. In S_O(+2), S has left its site. HSE06's is over 2.5."}]}, {"quantity": "the classical barrier to capturing a hole, in eV, where the level is in the gap and the curves give one under 2.5", "methods_and_checks": ["DFT, in supercells of 120 to 224 sites, with the screened hybrid HSE06, r²SCAN with 1/ε∞ of exact exchange (DD-r²SCAN), the middle-range hybrid HISS and plain r²SCAN. Each has its own band edges and its own curves, along the line between the two charges' minima. A small v is a vacancy. These missed their lab check: half of 16 in HSE06 were 0.12 to 2.3 eV where the measured activation energy is under 0.09, so a high one doesn't show that the real capture is slow."], "members": [{"member": "S_O in crystalline InGaZnO₄, with Ga and Zn ordered in rows", "note": "It lies on site 1 of O's 4 kinds (2 Ga and 2 Zn at a mean 1.99 Å in the crystal). +3 is never the stable charge. +2 is never the stable charge. Its own record has further notes.", "DD-r²SCAN": 0.03, "HISS": 0.07}, {"member": "S_O in β-Ga₂O₃", "note": "It lies on site 1 of O's 3 kinds (3 Ga at a mean 1.91 Å in the crystal). +3 is never the stable charge.", "HSE06": 0.07, "DD-r²SCAN": 0.0, "HISS": 0.0}, {"member": "S_O in monoclinic ZrO₂", "note": "It lies on site 2 of O's 2 kinds (3 Zr at a mean 2.09 Å in the crystal). +3 is never the stable charge. Its own record has further notes. In S_O(+3), S has left its site. In S_O(+2), S has left its site.", "HSE06": 0.0, "DD-r²SCAN": 0.04, "HISS": 0.03, "r²SCAN": 0.05}, {"member": "S_O in monoclinic HfO₂", "note": "It lies on site 2 of O's 2 kinds (3 Hf at a mean 2.08 Å in the crystal). +3 is never the stable charge. Its own record has further notes. In S_O(+3), S has left its site. In S_O(+2), S has left its site. DD-r²SCAN's rests on an extended curve.", "HSE06": 0.03, "DD-r²SCAN": 0.0, "HISS": 0.0}]}]}